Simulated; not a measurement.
{"formula": "InAsSe3", "space_group": "C2/m", "property": "point defect", "of": {"defect": "Mg on In's site"}, "method": {"name": "r²SCAN+rVV10 supercell at one k-point, searched from several starting structures in PBEsol, corrected for its size, and set against HSE06's band edges", "program": "VASP 6.6.1, with our DFT code for the band edges and the permittivity, and pydefect 0.10.1 for the correction", "known_error": "Twenty-four acceptors' levels were 0.26 eV from measured ones on average, and mostly too deep, and localised holes were up to 0.8 eV too deep; formation energies were 0.5 eV off for Schottky and Frenkel pairs, nearly all in halides, and a like calculation of neutral oxygen vacancies was 0.8 eV off."}, "notes": ["Charges from +1 to −1 were calculated, in a supercell of 50 atoms whose images lie 10.6 Å apart. There, at one mean-value k-point, away from Γ, VASP relaxed eleven defect structures with PBEsol, and then, with r²SCAN+rVV10, the best at each charge that the defect held. A relaxation stops, often at its first step in the second functional, once it is predicted to gain under 4 meV more in the first or 8 meV in the second, and that gain is counted. One that runs out of steps may have up to 50 meV left. The size correction (after Kumagai and Oba) uses a static permittivity of 5.8 to 12.4 by axis, from our DFT code's perturbation theory with r²SCAN. That functional gives this crystal a direct gap of only 0.45 eV, so the permittivity is a rough one, from a coarse k-mesh that avoids the points of high symmetry.", "Only the nearest neighbours are listed, so longer bonds may be left out."], "caution": "Some of these results are doubtful; see the notes after them.", "values": {"host_band_gap_eV": 0.88, "stable_charges": [0, -1], "further_charges_may_be_stable": true, "transition_levels": [{"charges": "0/-1", "above_valence_band_eV": 0.3, "below_conduction_band_eV": 0.58, "kind": "hole localised at the defect"}], "formation_energy_with_fermi_level_at_valence_band_top_eV": {"+1": 1.64, "0": 0.7, "-1": 0.99}, "formation_energy_with_fermi_level_in_mid_gap_eV": 0.56, "growth_for_these_energies": {"favours_the_defect": "most", "chemical_potentials_from_elements_at_0_K_eV": {"Mg": -3.03, "In": -1.69}, "in_equilibrium_with": ["the phases into which the crystal would decompose, in its place", "elemental Se", "solid In₂Se₃ (structure by analogy)", "solid MgIn₂Se₄ from the Materials Project"]}, "unpaired_electrons": {"0": 1, "-1": 0}, "capture_of_a_carrier": {"charge_before": 0, "captures": "electron", "zero_phonon_line_eV": 0.58, "relaxation_energy_eV": 0.47, "mean_phonon_energy_meV": 20, "huang_rhys_factor": 23.7, "classical_barrier_to_nonradiative_capture_eV": 0.01, "emission_peak_if_radiative_eV": null, "emission_width_at_300_K_eV": null}}, "structure": {"cell": {"a": 16.908, "b": 3.679, "c": 10.614, "beta": 117.26}, "sites": [["In", "4i", 0.1568, 0, 0.3894], ["As", "4i", 0.441, 0, 0.2337], ["Se", "4i", 0.1451, 0, 0.9233], ["Se", "4i", 0.3182, 0, 0.4097], ["Se", "4i", 0.4313, 0, 0.8148]], "relaxed_in": "r²SCAN+rVV10", "starting_structure": "a calculated one from the Alexandria database"}, "ground_state": {"method": "r²SCAN+rVV10", "program": "our DFT code", "energy_above_hull_meV_per_atom": 102, "magnetic_order": "none"}, "notes_on_the_results": {"notes": ["Aligned by the mean electrostatic potential, HSE06's valence-band top lies 0.20 eV below r²SCAN+rVV10's, and its conduction-band bottom 0.29 eV above r²SCAN+rVV10's, whose gap is 0.39 eV with the supercell's settings. Unless it is said below, a deep level stays put while those edges move, so its depth changes by that edge's shift.", "At the level (0/−1) the hole is localised on a pair of Se that were 3.61 Å apart. Its energy is taken from the orbital that it empties, in the distorted cell with that orbital filled, since r²SCAN would spread it out, and moves with the valence-band top from r²SCAN to HSE06. It isn't known whether the defect can turn positive, since no starting structure put a second hole into the first one's distortion.", "At a charge of −1, it has 5 Se at 2.65 to 2.70 Å, where In had 5 Se at 2.64 to 2.71 Å. At a charge of 0 the defect has the localised hole. It is shared by two Se, which close from 3.61 to 3.26 Å and hold 32% of its orbital each.", "These energies put the crystal 102 meV per atom above its competing phases of other formulas, so it is taken as level with them, which narrows the chemical potentials' range or fixes them.", "At a charge of 0 the defect can capture an electron from the conduction-band bottom, which frees 0.58 eV. The atoms then move, by 4.4 amu^½ Å in mass-weighted distance, and give 0.47 eV to phonons, so the emission peaks at 0.11 eV. Of that relaxation, 0.07 eV is the correction for the cell's size, mostly for the ions' polarisation beyond it. The motion and its forces are only those within the cell. By the forces that set off that motion, the phonons' mean energy is 20 meV, and so the Huang–Rhys factor is 24. That makes the band 0.23 eV wide at half its height in the cold, and 0.38 eV at 300 K. The two states' parabolas cross 0.01 eV up, which is the classical barrier to capture without light. Any error in HSE06's gap passes into these energies. Stiff modes rule the phonons' mean energy, so the Huang–Rhys factor is a lower bound. By these energies so much of what the capture frees goes to phonons that it would hardly give light, so its peak and width are only for information. In our tests in GaN, this method's emission peaks were 0.15 to 0.9 eV too low.", "No growth is in equilibrium with so unstable a crystal. Its own atoms' chemical potentials are on average 0.10 eV higher than those that are used, and one element's may be many times that, which would shift the formation energies, but not the levels.", "The remaining notes are on the crystal's structure and ground state.", "In r²SCAN+rVV10, a gap as narrow as this crystal's is often half the real one, or less."]}, "run_times": {"this_property": ["Our DFT code, r²SCAN single point, 2 runs (10 atoms): 11 s (36 k-points) and 21 s (144 k-points) on 4 vCPUs (AMD EPYC).", "Our DFT code, r²SCAN single point with band energies, 2 runs (10 atoms, 81 k-points): 9 s (bands at 52 k-points) and 15 s (bands at 132 k-points) on 16 vCPUs (AMD EPYC).", "Our DFT code, r²SCAN single point with band energies, 3 runs (10 atoms, 81 k-points, bands at 10 k-points): 13 to 17 s each on 4 vCPUs (AMD EPYC), summing to 44 s.", "Our DFT code, HSE06 single point with band energies (10 atoms, 81 k-points, bands at 8 k-points): 4.2 min on 16 vCPUs (AMD EPYC).", "Our DFT code, r²SCAN single point with band energies (10 atoms, 81 k-points, bands at 4 k-points): 19 s on 4 vCPUs (Intel Xeon).", "Our DFT code, r²SCAN DFPT permittivity and Born charges with their ground state (10 atoms, 36 k-points): 2.7 min on 16 vCPUs (AMD EPYC).", "Our DFT code, r²SCAN DFPT Γ-point phonons with their ground state (10 atoms, 36 k-points): 16 min on 16 vCPUs (Intel Xeon).", "pydefect, finite-size charge corrections, 17 runs: 3 to 4 s each on 4 vCPUs (AMD EPYC), summing to 55 s.", "Its runs, timed or not, include those on the perfect crystal, and any on an element, but not those behind its hull of competing phases."]}}